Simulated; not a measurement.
{"formula": "C14H12O4S8", "space_group": "P-1", "property": "electric field gradients and quadrupole couplings", "method": {"name": "r²SCAN+rVV10", "program": "dft", "known_error": "In our tests on 74 crystals, 83 quadrupole couplings of various elements lay typically 10% from the measured ones, and within 25% four times in five, though small ones can be far off."}, "notes": ["The gradients are for atoms at rest. Vzz is the tensor's principal value of largest size. A coupling is the size of eQVzz/h, for the isotope's tabulated quadrupole moment Q (Stone, IAEA, INDC(NDS)-0833, 2021). A site's number counts its element's sites in the structure's order.", "Our tests had no ²H. Where water or a CH₃, NH₃ or NH₄ group turns, a measured coupling is an average, and can be far smaller."], "caution": "Some of these results are doubtful; see the notes after them.", "structure": {"cell": {"a": 6.322, "b": 10.924, "c": 14.03, "alpha": 105.31, "beta": 90.05, "gamma": 104.04}, "sites": [["C", "2i", -0.0037, 0.2978, 0.4447], ["C", "2i", 0.0306, 0.9343, 0.3031], ["C", "2i", 0.0845, 0.4257, 0.629], ["C", "2i", 0.1269, 0.1065, 0.6238], ["C", "2i", 0.1768, 0.9228, 0.7227], ["C", "2i", 0.1845, 0.5087, 0.7153], ["C", "2i", 0.1973, 0.7205, 0.5139], ["C", "2i", 0.2562, 0.6958, 0.8745], ["C", "2i", 0.3233, 0.9579, 0.6423], ["C", "2i", 0.3385, 0.1942, 0.9915], ["C", "2i", 0.3735, 0.3535, 0.905], ["C", "2i", 0.4225, 0.6795, 0.1371], ["C", "2i", 0.4476, 0.7085, 0.8302], ["C", "2i", 0.4723, 0.8524, 0.0613], ["H", "2i", 0.0439, 0.131, 0.5661], ["H", "2i", 0.0932, 0.8534, 0.2601], ["H", "2i", 0.1676, 0.0148, 0.3426], ["H", "2i", 0.1871, 0.1303, 0.9494], ["H", "2i", 0.2621, 0.1904, 0.661], ["H", "2i", 0.2284, 0.2962, 0.8556], ["H", "2i", 0.2742, 0.909, 0.7814], ["H", "2i", 0.2783, 0.6201, 0.088], ["H", "2i", 0.3844, 0.4578, 0.9178], ["H", "2i", 0.4024, 0.6637, 0.2104], ["H", "2i", 0.4652, 0.0364, 0.6807], ["H", "2i", 0.4885, 0.0407, 0.9185], ["O", "2i", 0.0767, 0.0227, 0.7674], ["O", "2i", 0.2132, 0.9985, 0.5742], ["O", "2i", 0.3507, 0.3267, 0.9997], ["O", "2i", 0.4359, 0.8159, 0.1494], ["S", "2i", 0.0359, 0.2368, 0.3208], ["S", "2i", 0.0499, 0.5526, 0.8237], ["S", "2i", 0.1922, 0.6591, 0.3849], ["S", "2i", 0.2102, 0.8047, 0.9823], ["S", "2i", 0.2305, 0.3845, 0.5236], ["S", "2i", 0.3177, 0.171, 0.1149], ["S", "2i", 0.4378, 0.8251, 0.5773], ["S", "2i", 0.4672, 0.578, 0.7293]], "relaxed_in": "r²SCAN+rVV10", "starting_structure": "a measured one from the Crystallography Open Database"}, "values": {"sites": {"C1": {"Vzz_1e21_V_per_m2": 1.59, "asymmetry": 0.32}, "C2": {"Vzz_1e21_V_per_m2": 4.16, "asymmetry": 0.14}, "C3": {"Vzz_1e21_V_per_m2": 2.35, "asymmetry": 0.1}, "C4": {"Vzz_1e21_V_per_m2": 4.1, "asymmetry": 0.28}, "C5": {"Vzz_1e21_V_per_m2": -3.23, "asymmetry": 0.77}, "C6": {"Vzz_1e21_V_per_m2": 2.45, "asymmetry": 0.41}, "C7": {"Vzz_1e21_V_per_m2": 2.02, "asymmetry": 0.37}, "C8": {"Vzz_1e21_V_per_m2": 1.61, "asymmetry": 0.28}, "C9": {"Vzz_1e21_V_per_m2": 2.46, "asymmetry": 0.88}, "C10": {"Vzz_1e21_V_per_m2": -2.54, "asymmetry": 0.99}, "C11": {"Vzz_1e21_V_per_m2": 4.15, "asymmetry": 0.23}, "C12": {"Vzz_1e21_V_per_m2": 4.19, "asymmetry": 0.12}, "C13": {"Vzz_1e21_V_per_m2": 1.78, "asymmetry": 0.25}, "C14": {"Vzz_1e21_V_per_m2": -3.38, "asymmetry": 0.72}, "H1": {"Vzz_1e21_V_per_m2": 2.68, "asymmetry": 0.07, "isotope": "2H", "quadrupole_coupling_size_MHz": 0.186, "highest_NQR_line_MHz": 0.143}, "H2": {"Vzz_1e21_V_per_m2": 2.71, "asymmetry": 0.07, "isotope": "2H", "quadrupole_coupling_size_MHz": 0.188, "highest_NQR_line_MHz": 0.144}, "H3": {"Vzz_1e21_V_per_m2": 2.63, "asymmetry": 0.05, "isotope": "2H", "quadrupole_coupling_size_MHz": 0.181, "highest_NQR_line_MHz": 0.139}, "H4": {"Vzz_1e21_V_per_m2": 2.49, "asymmetry": 0.05, "isotope": "2H", "quadrupole_coupling_size_MHz": 0.172, "highest_NQR_line_MHz": 0.131}, "H5": {"Vzz_1e21_V_per_m2": 2.62, "asymmetry": 0.08, "isotope": "2H", "quadrupole_coupling_size_MHz": 0.181, "highest_NQR_line_MHz": 0.139}, "H6": {"Vzz_1e21_V_per_m2": 2.64, "asymmetry": 0.08, "isotope": "2H", "quadrupole_coupling_size_MHz": 0.182, "highest_NQR_line_MHz": 0.14}, "H7": {"Vzz_1e21_V_per_m2": 2.67, "asymmetry": 0.04, "isotope": "2H", "quadrupole_coupling_size_MHz": 0.184, "highest_NQR_line_MHz": 0.14}, "H8": {"Vzz_1e21_V_per_m2": 2.6, "asymmetry": 0.06, "isotope": "2H", "quadrupole_coupling_size_MHz": 0.179, "highest_NQR_line_MHz": 0.137}, "H9": {"Vzz_1e21_V_per_m2": 2.68, "asymmetry": 0.08, "isotope": "2H", "quadrupole_coupling_size_MHz": 0.185, "highest_NQR_line_MHz": 0.142}, "H10": {"Vzz_1e21_V_per_m2": 2.73, "asymmetry": 0.06, "isotope": "2H", "quadrupole_coupling_size_MHz": 0.189, "highest_NQR_line_MHz": 0.144}, "H11": {"Vzz_1e21_V_per_m2": 2.49, "asymmetry": 0.06, "isotope": "2H", "quadrupole_coupling_size_MHz": 0.172, "highest_NQR_line_MHz": 0.132}, "H12": {"Vzz_1e21_V_per_m2": 2.6, "asymmetry": 0.04, "isotope": "2H", "quadrupole_coupling_size_MHz": 0.179, "highest_NQR_line_MHz": 0.137}, "O1": {"Vzz_1e21_V_per_m2": -17.7, "asymmetry": 0.98, "isotope": "17O", "quadrupole_coupling_size_MHz": 11.0, "highest_NQR_line_MHz": 2.91}, "O2": {"Vzz_1e21_V_per_m2": -19.4, "asymmetry": 0.87, "Vzz_axis": "at 90° to its shortest bond (to C)", "isotope": "17O", "quadrupole_coupling_size_MHz": 12.0, "highest_NQR_line_MHz": 3.25}, "O3": {"Vzz_1e21_V_per_m2": -19.3, "asymmetry": 0.88, "Vzz_axis": "at 90° to its shortest bond (to C)", "isotope": "17O", "quadrupole_coupling_size_MHz": 11.9, "highest_NQR_line_MHz": 3.22}, "O4": {"Vzz_1e21_V_per_m2": -17.8, "asymmetry": 0.97, "isotope": "17O", "quadrupole_coupling_size_MHz": 11.0, "highest_NQR_line_MHz": 2.92}, "S1": {"Vzz_1e21_V_per_m2": -24.3, "asymmetry": 0.74, "isotope": "33S", "quadrupole_coupling_size_MHz": 40.8, "highest_NQR_line_MHz": 22.2}, "S2": {"Vzz_1e21_V_per_m2": -22.5, "asymmetry": 0.82, "isotope": "33S", "quadrupole_coupling_size_MHz": 37.8, "highest_NQR_line_MHz": 20.9}, "S3": {"Vzz_1e21_V_per_m2": -22.1, "asymmetry": 0.85, "isotope": "33S", "quadrupole_coupling_size_MHz": 37.0, "highest_NQR_line_MHz": 20.6}, "S4": {"Vzz_1e21_V_per_m2": -23.6, "asymmetry": 0.73, "isotope": "33S", "quadrupole_coupling_size_MHz": 39.6, "highest_NQR_line_MHz": 21.5}, "S5": {"Vzz_1e21_V_per_m2": -22.4, "asymmetry": 0.85, "isotope": "33S", "quadrupole_coupling_size_MHz": 37.6, "highest_NQR_line_MHz": 20.9}, "S6": {"Vzz_1e21_V_per_m2": -24.9, "asymmetry": 0.73, "isotope": "33S", "quadrupole_coupling_size_MHz": 41.8, "highest_NQR_line_MHz": 22.7}, "S7": {"Vzz_1e21_V_per_m2": -25.5, "asymmetry": 0.72, "isotope": "33S", "quadrupole_coupling_size_MHz": 42.9, "highest_NQR_line_MHz": 23.2}, "S8": {"Vzz_1e21_V_per_m2": -22.3, "asymmetry": 0.83, "isotope": "33S", "quadrupole_coupling_size_MHz": 37.4, "highest_NQR_line_MHz": 20.8}}}, "ground_state": {"method": "r²SCAN+rVV10", "program": "dft", "energy_above_hull_meV_per_atom": 308, "magnetic_order": "none"}, "notes_on_the_results": {"notes": ["By Löwdin's projections, O2's p orbital along the axis of Vzz holds 1.89 electrons, and the two across it 1.42 each on average; O3's p orbital along the axis of Vzz holds 1.89 electrons, and the two across it 1.42 each on average; O4's p orbital along the axis of Vzz holds 1.86 electrons, and the two across it 1.43 each on average. These counts move charge from anions to cations, so they compare only between sites with like neighbours, and to about 0.03 electron. In our tests such counts followed large changes of a gradient, but not always those of about 10%.", "Where the asymmetry is near 1, Vzz's sign and axis say little.", "The remaining notes are on the crystal's structure and ground state.", "In our tests on crystals of molecules, so narrow a gap in r²SCAN+rVV10 was typically 25 to 40% narrower than HSE06's, which may itself be too narrow."]}, "run_times": {"this_property": ["r²SCAN+rVV10 single point with electric field gradients (76 atoms, 48 k-points): 74 s on 16 vCPUs (Intel Xeon).", "r²SCAN+rVV10 single point (76 atoms, 48 k-points): 70 s on 16 vCPUs (Intel Xeon).", "Together these used 38 vCPU-minutes."]}}